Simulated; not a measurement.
{"material": "amorphous C₉₁Si₉ at 2.623 g/cm³", "family": "covalent amorphous films", "design": {"base": "C", "second": "Si", "second_percent": 9, "third": null, "third_percent": 0, "fourth": null, "fourth_percent": 0, "packing": 82}, "method": "VASP, version 6.6.1. Learned potentials (NEP89, and with Si also a NEP fitted to PBEsol) cool six melts of 100 to 155 atoms at the design's density, with springs that keep H₂, N₂ and O₂ from forming, and with Si also keep O from bonding to C or H. Each melt is cooled at four rates, and PET-MAD anneals the lowest in energy of those with no crystallites or stacked layers, so a design can end amorphous only because it was cooled faster. r²SCAN+rVV10 (PAW, one k-point) relaxes each glass's atoms at 0 K, and gives its stresses under strains of 1.5%, in which the potential proposes how the ions follow. Directions in which it slides are pinned, which can raise a modulus and lower κ, and a cell over 1.6 times as stiff as the median is left out. On four cells, r²SCAN gives the spectrum of independent electrons, whose empty bands are raised by HSE06's shift, and a finite field gives ε∞ and the Born charges, for κ. Where those miss their sum rule by over 0.015 e an atom the field is run again, and one that stays over 0.1 is left out. The index is from that ε∞, with the spectrum's dispersion. A cell has no ε∞ where its r²SCAN gap at the field's one k-point is under 0.25 eV, or where ε∞ differs by over 1.4 times between axes, is over 20, or lies far above its own spectrum's sum. Each cell's numbers of atoms are rounded so that it has an even number of electrons. The random starts are fixed, so a design always gives the same cells, and designs a point or two apart often share some.", "check_against_measurements": {"summary": "Against measurements on deposited films, at their measured densities, this method's mean error, and its root-mean-square error in a change, were: Young's modulus 15% high and 31% (9 cases, and 4 with no value); index 31% high and 76% (10 cases, and 7 with no value); dielectric constant κ 4% low and 23% (13 cases, and 1 with no value). Over amorphous materials of all sorts, they were 1% high and 2% for 50 bond lengths, and 1% high and 13% for 53 coordination numbers. The index did no better than predicting no change. No formation energy or thermal conductivity was compared.", "properties": {"Young's modulus": {"bar": "missed, with an error in a change of 31%, against a bar of 22% and 143% for predicting no change", "least_change_taken_as_resolved": "37%"}, "dielectric constant κ": {"bar": "missed, with an error in a change of 23%, against a bar of 15% and 40% for predicting no change", "least_change_taken_as_resolved": "27%"}, "mean bond length": {"bar": "missed, with an error in a change of 2.7% among films, against a bar of 2% and 22% for predicting no change", "least_change_taken_as_resolved": "4%"}, "mean coordination number": {"bar": "missed, with an error in a change of 13% (15% among films), against a bar of 10% and 69% for predicting no change", "least_change_taken_as_resolved": "17%"}}, "failed": {"refractive index": "an error in a change of 76%, against a bar of 3.5% and 18% for predicting no change"}}, "no_result": "Too few cells gave a relaxed glass. 5 of the 6 melts ended with crystallites or stacked layers, and are left out. Cell 2 gave no response to a field. Its gap in r²SCAN is under 0.25 eV, which is too narrow for a finite field.", "run_times": ["melt and quenches on learned NEPs in LAMMPS, and an anneal on PET-MAD-S 1.6, 6 runs (100 atoms): 6,653 to 6,762 s each on 4 vCPUs (AMD EPYC).", "r²SCAN+rVV10 relaxation in VASP (100 atoms): 390 s on 16 vCPUs (AMD EPYC).", "a step, with no result: 36 s on 16 vCPUs (AMD EPYC).", "r²SCAN+rVV10 elastic constants in VASP (100 atoms): 544 s on 16 vCPUs (AMD EPYC).", "HSE06 levels in VASP (100 atoms): 70 s on 16 vCPUs (AMD EPYC).", "r²SCAN optical spectrum in VASP (100 atoms): 212 s on 16 vCPUs (AMD EPYC)."]}